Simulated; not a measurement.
{"formula": "MnSb", "space_group": "P6_3/mmc", "property": "phonon spectrum", "method": {"name": "harmonic phonons by finite displacements in r²SCAN", "program": "The DFT code for the forces and phonopy 4.13 for the interpolation, with our own scripts for the force constants and sums", "known_error": "In our tests on crystals that r²SCAN makes magnetic metals, the highest optical frequency at Γ, without any longitudinal shift, was typically 4% from the measured one and at worst 19% (12 crystals), but it gave a stable ferromagnet (hcp Co) a large imaginary mode in two programs."}, "notes": ["The force constants are from frozen waves at 8 distinct wavevectors, on a superlattice that is at least 11 Å across.", "The electrons are smeared by 0.15 eV, which weakens any anomaly that comes from the Fermi surface.", "The sums over the modes are given whether or not the crystal survives to each temperature, and leave out anharmonicity, thermal expansion, the electrons' part and the spins' part.", "The k-points can move a metal's low modes far: in our tests a denser mesh raised one by half in one metal, and made a large imaginary one real in another.", "An instability that the Fermi surface causes between the calculated wavevectors could be missed, as could a weak one to a uniform strain.", "The Debye temperature is that of a Debye spectrum with the same mean frequency, and can lie far from the usual one, which rests on the sound waves.", "The dispersion's lines are in the reciprocal axes of the conventional cell, and run from Γ up to the wave that doubles the primitive cell. A point with * is interpolated, which is least sure for the lowest branches, and can make a real mode imaginary.", "The values leave out spin–orbit coupling.", "The remaining notes are on the crystal's structure and ground state.", "r²SCAN can give a metal moments that are too large, or that the real one lacks, and can choose the wrong order.", "r²SCAN's large moments on Mn made several metals' volumes over 5% too large in our tests."], "values": {"has_imaginary_modes": false, "highest_frequency_cm-1": 236, "optical_frequencies_at_gamma_cm-1": [107, 113, 113, 156, 156, 173, 205, 205, 236], "frequencies_at_zone_boundary_cm-1": {"M": [64, 66, 100, 107, 116, 119, 142, 158, 180, 188, 193, 231], "A": [75, 75, 75, 75, 87, 87, 182, 182, 182, 182, 188, 188], "L": [80, 80, 80, 80, 110, 110, 180, 180, 184, 184, 192, 192]}, "dispersion_cm-1": {"(ζ, 0, 0)": {"ζ = 0": [0, 0, 0, 107, 113, 113, 155, 155, 173, 205, 205, 236], "ζ = 1/8*": [23, 30, 43, 102, 114, 114, 156, 160, 170, 200, 203, 234], "ζ = 1/4": [43, 57, 80, 91, 116, 117, 156, 159, 173, 189, 198, 233], "ζ = 3/8*": [58, 68, 91, 105, 114, 117, 148, 157, 182, 184, 194, 231], "ζ = 1/2": [64, 66, 100, 107, 116, 119, 142, 158, 180, 188, 193, 231]}, "(ζ, ζ, 0)": {"ζ = 0": [0, 0, 0, 107, 113, 113, 155, 155, 173, 205, 205, 236], "ζ = 1/6*": [53, 63, 86, 87, 114, 119, 150, 167, 173, 186, 197, 232], "ζ = 1/4": [73, 75, 77, 106, 108, 119, 143, 171, 180, 182, 193, 231], "ζ = 1/3*": [70, 70, 97, 97, 104, 122, 141, 178, 178, 187, 187, 231], "ζ = 1/2": [64, 66, 100, 107, 116, 119, 142, 158, 180, 188, 193, 231]}, "(0, 0, ζ)": {"ζ = 0": [0, 0, 0, 107, 113, 113, 155, 155, 173, 205, 205, 236], "ζ = 1/8*": [20, 20, 24, 107, 110, 110, 158, 158, 173, 203, 203, 231], "ζ = 1/4*": [40, 40, 48, 101, 101, 104, 165, 165, 174, 198, 198, 219], "ζ = 3/8*": [58, 58, 70, 90, 90, 98, 173, 173, 178, 191, 191, 203], "ζ = 1/2": [75, 75, 75, 75, 87, 87, 182, 182, 182, 182, 188, 188]}}, "density_of_states": {"bin_width_cm-1": 20, "percent_of_modes": [0, 1, 4, 15, 10, 20, 0, 5, 17, 20, 4, 4]}, "mean_frequency_cm-1": 136, "mean_frequency_by_element_cm-1": {"Mn": 164, "Sb": 108}, "debye_temperature_of_the_mean_frequency_K": 261, "widest_gap_cm-1": 19, "branch_groups": [{"branches": 6, "range_cm-1": [0, 122], "kinetic_energy_percent": {"Sb": 81, "Mn": 19}}, {"branches": 6, "range_cm-1": [141, 236], "kinetic_energy_percent": {"Mn": 81, "Sb": 19}}], "zero_point_energy_meV_per_atom": 25.3, "vibrational_free_energy_meV_per_atom": {"50 K": 25, "100 K": 20, "200 K": -3, "298 K": -38, "600 K": -187, "1000 K": -445}, "vibrational_entropy_J_per_K_mol_atoms": {"50 K": 4.8, "100 K": 14.4, "200 K": 28.8, "298 K": 38.2, "600 K": 55.3, "1000 K": 67.9}, "isochoric_heat_capacity_J_per_K_mol_atoms": {"50 K": 9.4, "100 K": 18.1, "200 K": 22.8, "298 K": 24.0, "600 K": 24.7, "1000 K": 24.9}, "isochoric_specific_heat_at_298_K_J_per_g_K": 0.271, "mean_on_site_force_constant_N_per_m": {"Mn": 94, "Sb": 97}, "rms_displacement_along_one_axis_at_298_K_Å": {"Mn": 0.095, "Sb": 0.093}, "rms_displacement_along_one_axis_at_0_K_Å": {"Mn": 0.047, "Sb": 0.039}, "rms_displacement_by_axis_at_298_K_Å": {"Mn": {"c": 0.087, "perpendicular to c": 0.099}, "Sb": {"c": 0.101, "perpendicular to c": 0.088}}}, "measured": ["Measured: standard entropy 92.5 J/(mol K), or 46.2 J/(K·mol of atoms) (hexagonal, 298 K).", "Measured: standard entropy 92.5 J/(mol K) (hexagonal, 298 K)."], "structure": {"cell": {"a": 4.147, "c": 5.804}, "sites": [["Mn", "2a", 0, 0, 0], ["Sb", "2c", "1/3", "2/3", 0.25]], "relaxed_in": "r²SCAN", "starting_structure": "a measured one from the Crystallography Open Database"}, "ground_state": {"method": "r²SCAN", "program": "dft", "energy_above_hull_meV_per_atom": 0, "magnetic_order": "ferromagnetic"}, "notes_on_the_results": {"notes": ["The zone's boundary is listed only where a wave doubles the cell. The softest mode there has 64% of its kinetic energy on Sb and 36% on Mn, and moves the atoms mostly perpendicular to c. Mn moves furthest.", "The forces are those of its calculated ferromagnetic order at 0 K."]}, "run_times": {"this_property": ["r²SCAN single point (4 atoms, 1,920 k-points, spin-polarised): 26 s on 4 vCPUs (AMD EPYC).", "r²SCAN single point, 18 runs (spin-polarised): from 42 s (4 atoms, 1,920 k-points) to 3.2 min (16 atoms, 480 k-points) on 16 vCPUs (AMD EPYC), summing to 36 min.", "phonopy, phonon spectrum and thermal properties from given force constants (4 atoms): 2 s on 4 vCPUs (AMD EPYC).", "phonopy, phonon density of states from given force constants (4 atoms): 3 s on 4 vCPUs (AMD EPYC).", "phonopy, phonon dispersion from given force constants (4 atoms): 3 s on 4 vCPUs (AMD EPYC).", "Together these used 9.8 vCPU-hours."]}}